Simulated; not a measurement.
{"formula": "BaLaMn2Se5", "space_group": "P4/mmm", "property": "altermagnetism and spin splitting", "method": {"name": "r²SCAN+rVV10", "program": "dft", "known_error": "Its classing of a given order agreed with a second analysis for all 137 antiferromagnets in our tests, so it is as sure as the calculated order and structure."}, "notes": ["The remaining notes are on the crystal's structure and ground state.", "Without a U, r²SCAN+rVV10 can turn an insulating sulfide or selenide with moments into a metal, as r²SCAN did GaV₄S₈ in our tests, though most such metals had no gap in HSE06 either.", "r²SCAN+rVV10 can give a metal moments that are too large, or that the real one lacks, and can choose the wrong order."], "caution": "The crystal's structure or ground state is in some doubt; see the notes after the results.", "values": {"is_altermagnet": false, "largest_spin_moment_within_a_sphere_μB": 3.95}, "structure": {"cell": {"a": 4.957, "c": 9.583}, "sites": [["Ba", "1a", 0, 0, 0], ["La", "1b", 0, 0, 0.5], ["Mn", "2h", 0.5, 0.5, 0.2562], ["Se", "1c", 0.5, 0.5, 0], ["Se", "4i", 0, 0.5, 0.3045]], "relaxed_in": "r²SCAN+rVV10", "starting_structure": "a calculated one from the Open Quantum Materials Database"}, "ground_state": {"method": "r²SCAN+rVV10", "program": "dft", "energy_above_hull_meV_per_atom": 66, "magnetic_order": "antiferromagnetic"}, "notes_on_the_results": {"notes": ["In the calculated order, spins are opposed in all of the Mn–Mn pairs at 4.67 Å and in all at 4.91 Å. The real crystal's pattern can be another.", "It isn't an altermagnet, since an inversion takes one spin's atoms to the other's, which makes the two spins' bands the same at every k-point. None of the orders that were searched is one.", "The remaining notes are on the crystal's structure and ground state.", "The Mn ions lie on a symmetry axis and, by a rough count from the net moment, may have their d level partly filled, and no run started from a Jahn–Teller distortion that alternates from ion to ion. So r²SCAN+rVV10 could have missed a gap that needs such a distortion, or an order of the orbitals or charges."]}}